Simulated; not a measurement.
{"formula": "PbEuI4", "space_group": "P2/m", "property": "refractive index and optical absorption", "method": {"name": "r²SCAN+rVV10 by independent particles, moved to HSE06's gap, without excitons, local fields, phonons or spin–orbit coupling", "program": "dft", "known_error": "In our test on PbTe, whose gap spin–orbit coupling nearly closes, this method falsely made it a solar cell of 28% efficiency."}, "notes": ["Spin–orbit coupling, which is left out, may change the gap and this spectrum.", "The onsets share the error of HSE06's gap. In our tests on three rock-salt chalcogenides of divalent europium, HSE06's gap was 1 to 1.5 eV narrower than the measured one, and we have no test on its other compounds.", "Coordinates of k are in the reciprocal axes of the conventional cell.", "The remaining notes are on the crystal's structure and ground state.", "r²SCAN can make the volume of a compound of divalent Eu 5% too small.", "r²SCAN puts europium's filled 4f states too high, so the real gap may be much wider than r²SCAN's.", "The ground state's two gaps alone don't show whether spin–orbit coupling has inverted the bands.", "With spin–orbit coupling a gap in r²SCAN+rVV10 is usually too narrow, unless the bands are inverted, so it needn't be nearer the real one than the gap without.", "r²SCAN+rVV10 can choose the wrong magnetic order, or give one to a crystal that really has none."], "caution": "Some of these results are doubtful; see the notes after them.", "structure": {"cell": {"a": 7.001, "b": 4.602, "c": 8.003, "beta": 90.16}, "sites": [["Pb", "1a", 0, 0, 0], ["Eu", "1f", 0, 0.5, 0.5], ["I", "2m", 0.2628, 0, 0.3336], ["I", "2n", 0.2631, 0.5, 0.833]], "relaxed_in": "r²SCAN+rVV10", "starting_structure": "a calculated one from the Alexandria database"}, "values": {"refractive_index_at_long_wavelengths": 2.07, "electronic_permittivity": 4.29, "refractive_index_at_589_nm": 2.15, "refractive_index_at_589_nm_by_polarisation": {"nearly perpendicular to the bc plane": 2.11, "at 4° from c": 2.16, "along b": 2.18}, "birefringence_at_long_wavelengths": 0.057, "birefringence_at_589_nm": 0.076, "abbe_number": null, "onset_of_direct_absorption_at_1_per_μm_eV": 2.92, "onset_above_band_gap_eV": 0.23, "onset_of_direct_absorption_at_10_per_μm_eV": 5.38, "direct_absorption_at_589_nm_per_μm": 0, "efficiency_of_an_ideal_solar_cell_0.5_μm_thick_by_direct_absorption_percent": 5.0}, "ground_state": {"method": "r²SCAN+rVV10", "program": "dft", "energy_above_hull_meV_per_atom": 4, "magnetic_order": "ferromagnetic", "kind_of_order_is_decided_in_this_method": false}, "notes_on_the_results": {"notes": ["Spin–orbit coupling takes much of r²SCAN+rVV10's gap, so this spectrum, which lacks it, may be far from the real one.", "Every transition is moved up by 1.82 eV, which makes the least direct gap 2.71 eV, as in HSE06. That is also its band gap, to within 0.02 eV.", "The transition across r²SCAN+rVV10's least direct gap, at a point near k = (0.17, 0, 0), is forbidden or nearly so: its Kane energy 2|p|²/m is under 0.01 eV. The first transition at that point whose mean Kane energy is 1 eV or more lies 2.60 eV higher.", "Some polarisation reaches 1 per μm at 2.82 eV, and at 3.27 eV all of them do, a spread of 0.44 eV. The first polarisation lies at 30° from a and the last at 13° from a, 42° apart. In between, the strongest absorption falls back to 1.1 per μm, at 3.14 eV.", "Up to 10 eV, the mean ε₂, smoothed by 0.1 eV, has peaks of 0.72 at 3.4 eV, 11 at 6.6 eV and 4.6 at 9.6 eV.", "The mean index rises by 0.0677 from 656 to 486 nm, for an Abbe number of 17.0, which doesn't count, since the crystal absorbs at or near those wavelengths.", "Sunlight (AM1.5G) offers 4.1 mA/cm² above the band gap of 2.69 eV, of which a film 500 nm thick on a mirror, with no reflection at its front, absorbs 2.3. With only the radiative loss of a perfect absorber with that gap, a film's efficiency would be 5.0%. That is as uncertain as the absorption near the edge.", "The shift exceeds the gap that it corrects, so the strength of the absorption near the edge is uncertain. Where that absorption is strong, the index is uncertain too, even at long wavelengths. In a magnet one shift for all transitions is crude, and those within an ion's own shell, which colour many such crystals, are missing. Local fields would lower the index and the absorption most for light polarised perpendicular to its layers. In our tests on four layered semiconductors, that index less the one within the layers was 0.2 to 0.6 too high, so a large birefringence may be half the real one, and a small one many times too small or of the wrong sign. With Pb, spin–orbit coupling could lower the edge by anything from almost nothing to about 1.2 eV, and no value from this spectrum is corrected for that. If p, d or f levels of Pb and I form a band edge, spin–orbit coupling mixes them, which can brighten a weak or forbidden transition, though not one that parity forbids, and can shrink the spread between polarisations. r²SCAN+rVV10 misplaces the f levels of Eu, so the transitions from or to them are unreliable.", "The remaining notes are on the crystal's structure and ground state.", "The magnetic order is undecided, since the lowest states are too close to rank with confidence."]}, "run_times": {"this_property": ["HSE06 single point with band energies (6 atoms, 45 k-points, bands at 10 k-points, spin-polarised): 27 s on 16 vCPUs (Intel Xeon).", "r²SCAN+rVV10 single point with independent-particle optics (6 atoms, 168 k-points, 84-point k-mesh for the optics, 109 bands, k·p interpolation between the k-points, spin-polarised): 60 s on 16 vCPUs (Intel Xeon).", "r²SCAN+rVV10 single point with independent-particle optics (6 atoms, 168 k-points, 1 k-point for the optics, 24 empty bands, spin-polarised): 40 s on 16 vCPUs (Intel Xeon).", "Together these used 34 vCPU-minutes."]}}